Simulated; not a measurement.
{"title": "Co-reactant's ligand exchange, on α-cristobalite SiO₂(101) with 4.9 single silanols per nm²: first Co(iPr-amd)₂ binds at O–H and loses iPr-amd as HiPr-amd; and in this step H₂S replaces the grafted group's iPr-amd with SH, releasing HiPr-amd", "sort": "co-reactant's ligand exchange", "process": "Steps of this sort occur in a co-reactant's half-cycle of atomic layer deposition. These molecules and this surface are one of many combinations that were calculated for comparison, and need not be a working process.", "equation": "O–Co(iPr-amd)* + H₂S → O–Co(SH)* + HiPr-amd", "notation": "A star marks what is bound to the surface. The atoms before a grafted atom count the surface's hydrogens that its ligands have taken, and it may be bonded to more. iPr-amd is N,N'-diisopropylacetamidinato.", "surface": "α-cristobalite SiO₂(101) with 4.9 single silanols per nm², carrying the product of O–H* + Co(iPr-amd)₂ → O–Co(iPr-amd)* + HiPr-amd. As first prepared, its Co atom was bonded to one O and one OH of the face's own", "molecules": ["Co(iPr-amd)₂, bis(N,N'-diisopropylacetamidinato)cobalt", "H₂S, hydrogen sulfide", "HiPr-amd, N,N'-diisopropylacetamidine"], "series": [{"series": "on α-cristobalite SiO₂(101) with 4.9 single silanols per nm²: first M(iPr-amd)₂ binds at O–H and loses iPr-amd as HiPr-amd; and in this step H₂S replaces the grafted group's iPr-amd with SH, releasing HiPr-amd", "what_changes": "the central atom M", "here": "Co"}, {"series": "on α-cristobalite SiO₂(101) with 4.9 single silanols per nm²: first CoL₂ binds at O–H and loses L as HL; and in this step H₂S replaces the grafted group's L with SH, releasing HL", "what_changes": "the ligand L", "here": "iPr-amd"}, {"series": "on α-cristobalite SiO₂(101) with 4.9 single silanols per nm²: first Co(iPr-amd)₂ binds at O–H and loses iPr-amd as HiPr-amd; and in this step HY replaces the grafted group's iPr-amd with Y, releasing HiPr-amd", "what_changes": "the molecule HY", "here": "H₂S"}], "method": {"slab": "The slab was cut from the bulk crystal, with two sheets of tetrahedra. Its lowest layers are held at the bulk's places, and their cut bonds are capped with H. Its top was annealed with the learned potential PET-MAD-S 1.6, and r²SCAN+rVV10 then chose among several forms. The cell has r²SCAN+rVV10's own lattice constants. For this record DFT relaxed all but the 40 held atoms of the slab's 139 (CoSi₃₂C₈H₃₂N₂O₆₄), in a periodic cell of 12.86 by 12.86 Å at 99° (1.63 nm²) that is 27.5 Å high.", "dft": "Plane-wave PAW DFT in our DFT code, with a cutoff of 540 eV (around which the plane waves fade out), the Γ point alone, Gaussian smearing of 0.01 eV and a dipole correction. Each gas is one molecule in a box, at the same cutoff. Structures were converged on r²SCAN+rVV10's own forces, to 0.03 eV/Å unless a doubt says otherwise, by our optimiser, in which a learned potential only chooses the next point. Each energy is then a single point with a search for lower electronic states, magnetic ones included. The values in HSE06-D3(BJ), rev-vdW-DF2, RPBE and ωB97M-V are such single points on r²SCAN+rVV10's structures, and not those methods' own minima or saddles. RPBE has no dispersion term, so can put a state that dispersion binds, as it does a large adsorbed molecule, far too high.", "search": "Paths were searched with the potential PET-MAD (PET-MAD-S 1.6, learned from r²SCAN without spin), with D3(BJ) added. From 6 choices of reacting atoms it relaxed 245 poses with the bonds half made, tried to climb from 34 of them to saddles, and drove the bonds from 20 other starts, and found 45 paths, repeats included. The choices were of these sorts: at the grafted Co, with the molecule's hydrogen going straight to the iPr-amd; at the grafted Co, with the molecule's proton passed on by an OH bonded to one Si; at the grafted Co, with the molecule's proton passed on by an OH bonded to one Co and one Si. A second learned potential made 178 further searches for saddles and relaxed 200 poses of the adsorbed gas. The path that is given began as the second potential's proposal. 5 of the lowest paths were then tried in DFT. The record gives one that runs downhill from the gas if there is one, and otherwise the lowest, preferring those without side reactions. Each saddle has a negative curvature in DFT, and was followed down on both sides. A lower path, or another reaction altogether, may exist. Any barrier between the gas and the path's start wasn't searched for in DFT. For the product and adsorbed gas, DFT also began from a like step's form, with this step's elements put in and relaxed on a learned potential.", "zero_point_terms": "They are harmonic, from the vibrations of 17 atoms at and around the reacting bonds, with all the others held. Each is for r²SCAN+rVV10's own states, and needn't suit a method whose value is between others. None is given for a value whose free molecule isn't wholly among those atoms.", "warnings": "The optimiser's points go through the program's interface for dynamics, which can warn of a trajectory's energy whenever the search jumps to an unrelated structure. A real change of electronic state at a given structure shows against its single point, and is then listed as a doubt."}, "known_errors": ["This sort of step missed our check against measurements. Against 4 measured apparent activation energies, of silanes with silica's OH and of water with Al–CH₃, with zero-point terms added, r²SCAN+rVV10 was off by 0.27 eV on average (31% of their mean size), and too low in 2. On the same structures the error was 0.26 eV (30%) in HSE06-D3(BJ), 0.28 eV (33%) in rev-vdW-DF2, 0.48 eV (56%) in RPBE. Of 5 differences over 0.3 eV between those cases, r²SCAN+rVV10 had the right sign in 3, and was off by 0.45 eV (55%) on average. One reference was measured in supercritical CO₂, and one is our slope through two measured rates. No barrier of a metal precursor, or on a nitride, was checked. As a rough test of energies, one molecule's ligand exchanges in r²SCAN+rVV10 released this share of a whole cycle's measured heat, which includes the film's condensation: 72% for Al₂O₃.", "In 97 random steps of this kind, searched with one potential, a second search with twice the tries found a path more than 0.1 eV lower, or one with no barrier, in 16, where barriers averaged 0.9 eV. Three slower ones hadn't ended, and neither search can find a mechanism that wasn't among its routes.", "On our structures, mostly of non-metals, VASP's single points repeated 133 of r²SCAN+rVV10's barriers to 0.008 eV on average (1% of their mean size), and 159 reaction energies to 0.012 eV (1%). A finer k-mesh moved such values by under 0.01 eV on average (under 1%), and by 0.17 eV at most.", "Energies are electronic ones, extrapolated to no smearing, with no zero-point, thermal or entropy terms and no spin–orbit coupling. They hold for this slab and coverage, and the slab's size wasn't varied for this case."], "doubts": ["Some of these results are doubtful; see the notes after them."], "reacting_bonds": {"site_and_mechanism": "at the grafted Co, with the molecule's proton passed on by an OH bonded to one Si", "bonds_to_form": ["Co112–S140", "H141–O105", "H109–N119"], "bonds_to_break": ["S140–H141", "O105–H109"], "bonds_free_to_break_or_stay": ["Co112–N116", "Co112–N119"]}, "outcome": "Two saddles were found on the path. The path's largest rise is from the path's end to the products apart.", "values": [{"quantity": "barrier", "definition": "The energy of saddle 1 less that of the adsorbed complex. It's the path's largest rise from a minimum to a later saddle. The path itself starts 0.08 eV above the latter, and no barrier between those two was calculated. In ωB97M-V, another of the path's saddles or minima gives a larger value, which is the one given.", "eV": {"r²SCAN+rVV10": 0.22, "HSE06-D3(BJ)": 0.21, "rev-vdW-DF2": 0.27, "RPBE": 0.66, "ωB97M-V": 0.23}, "agreement": "The slab's 4 methods with dispersion span 0.06 eV, or 27% of r²SCAN+rVV10's value.", "zero_point_term_to_add_eV": {"r²SCAN+rVV10": -0.05}}, {"quantity": "saddle's energy from the gas", "definition": "The energy of saddle 1 less that of the reactants apart. It's negative where the saddle lies below the gas's level.", "eV": {"r²SCAN+rVV10": -0.36, "HSE06-D3(BJ)": -0.36, "rev-vdW-DF2": -0.35, "RPBE": 0.26, "ωB97M-V": -0.21}, "agreement": "The slab's 4 methods with dispersion agree on the sign, and span 0.15 eV, or 42% of r²SCAN+rVV10's value. RPBE, without dispersion, has the opposite sign to r²SCAN+rVV10.", "zero_point_term_to_add_eV": {"r²SCAN+rVV10": 0.01}}, {"quantity": "reverse barrier", "definition": "The energy of saddle 1 less that of the path's end. It's the largest such rise on the way back from the path's end.", "eV": {"r²SCAN+rVV10": 0.6, "HSE06-D3(BJ)": 0.6, "rev-vdW-DF2": 0.6, "RPBE": 0.91, "ωB97M-V": 0.69}, "agreement": "The slab's 4 methods with dispersion span 0.09 eV, or 15% of r²SCAN+rVV10's value.", "zero_point_term_to_add_eV": {"r²SCAN+rVV10": -0.16}}, {"quantity": "largest rise", "definition": "Each method's own largest rise from one state to a later one, between the reactants and the products, among the states that it calculated. In r²SCAN+rVV10 it's from the path's end to the products apart.", "eV": {"r²SCAN+rVV10": 1.28, "HSE06-D3(BJ)": 1.27, "rev-vdW-DF2": 1.18, "RPBE": 0.66, "ωB97M-V": 1.32}, "agreement": "The slab's 4 methods with dispersion span 0.14 eV, or 11% of r²SCAN+rVV10's value."}, {"quantity": "adsorption energy", "definition": "The energy of the adsorbed complex less that of the reactants apart. It's negative where the gas binds, before it reacts. Only places near the reacting sites were searched.", "eV": {"r²SCAN+rVV10": -0.58, "HSE06-D3(BJ)": -0.57, "rev-vdW-DF2": -0.62, "RPBE": -0.4, "ωB97M-V": -0.43}, "agreement": "The slab's 4 methods with dispersion agree on the sign, and span 0.19 eV, or 33% of r²SCAN+rVV10's value. RPBE, without dispersion, has the same sign as r²SCAN+rVV10.", "zero_point_term_to_add_eV": {"r²SCAN+rVV10": 0.06}}, {"quantity": "reaction energy", "definition": "The energy of the products apart less that of the reactants apart. It's negative where the step releases energy. The surface after was relaxed from this path's end, and may not be in its lowest form.", "eV": {"r²SCAN+rVV10": 0.32, "HSE06-D3(BJ)": 0.31, "rev-vdW-DF2": 0.23, "RPBE": -0.62, "ωB97M-V": 0.42}, "agreement": "The slab's 4 methods with dispersion agree on the sign, and span 0.19 eV, or 59% of r²SCAN+rVV10's value. RPBE, without dispersion, has the opposite sign to r²SCAN+rVV10."}, {"quantity": "reaction energy to the lowest product found", "definition": "The same equation's energy, to the lowest product of a separate search over sites and conformers, which a learned potential proposed and DFT relaxed. No path to that product was calculated. This case's series take this value. Its route or site, before it relaxed: at the grafted Co, with the molecule's proton passed on by an OH bonded to one Si. In it O105 is bonded to H141 and Si82; Co112 is bonded to O98, O104 and S140; S140 is bonded to H142 and Co112; H141 is bonded to O105. It's the lower of the two in r²SCAN+rVV10, but in RPBE the product of the plain reaction energy lies lower.", "eV": {"r²SCAN+rVV10": 0.25, "HSE06-D3(BJ)": 0.27, "rev-vdW-DF2": 0.18, "RPBE": -0.56, "ωB97M-V": 0.4}, "agreement": "The slab's 4 methods with dispersion agree on the sign, and span 0.22 eV, or 88% of r²SCAN+rVV10's value. RPBE, without dispersion, has the opposite sign to r²SCAN+rVV10."}, {"quantity": "reaction energy before anything leaves", "definition": "The energy of the path's end less that of the reactants apart.", "eV": {"r²SCAN+rVV10": -0.96, "HSE06-D3(BJ)": -0.96, "rev-vdW-DF2": -0.94, "RPBE": -0.65, "ωB97M-V": -0.9}, "agreement": "The slab's 4 methods with dispersion agree on the sign, and span 0.06 eV, or 6% of r²SCAN+rVV10's value. RPBE, without dispersion, has the same sign as r²SCAN+rVV10.", "zero_point_term_to_add_eV": {"r²SCAN+rVV10": 0.17}}, {"quantity": "desorption energy of what leaves", "definition": "The energy of the products apart less that of the path's end. It includes the surface's relaxation afterwards, and no barrier to it was searched for.", "eV": {"r²SCAN+rVV10": 1.28, "HSE06-D3(BJ)": 1.27, "rev-vdW-DF2": 1.18, "RPBE": 0.03, "ωB97M-V": 1.32}, "agreement": "The slab's 4 methods with dispersion agree on the sign, and span 0.14 eV, or 11% of r²SCAN+rVV10's value."}], "rate_constants": {"about": "log₁₀ of rates in s⁻¹ over one saddle at one site, by harmonic transition-state theory. Each takes its method's energies, and r²SCAN+rVV10's quantum vibrations of the atoms that the zero-point terms cover, with those under 50 cm⁻¹ raised to that. The spread is that of the methods with dispersion. It isn't the whole error, since tunnelling, other paths, anharmonic motion and the other atoms' entropy are left out. None is given where a barrier is too low for the theory, or from a molecule that the method binds by under 3kT. They haven't been checked against measurements, and aren't rates of growth or etching.", "tables": [{"of": "From the gas over saddle 1. It's for a free site and an ideal gas at 1 Torr, and holds while adsorbed molecules mostly desorb again. None is given where they would mostly fill the site. The products lie above this saddle, so the whole step can be far slower.", "rates": [{"celsius": 100, "log10_per_second": {"r²SCAN+rVV10": null, "HSE06-D3(BJ)": null, "rev-vdW-DF2": null, "RPBE": -1.9, "ωB97M-V": 4.5}}, {"celsius": 200, "log10_per_second": {"r²SCAN+rVV10": null, "HSE06-D3(BJ)": null, "rev-vdW-DF2": null, "RPBE": -1.2, "ωB97M-V": 3.9}}, {"celsius": 300, "log10_per_second": {"r²SCAN+rVV10": 4.8, "HSE06-D3(BJ)": 4.8, "rev-vdW-DF2": 4.7, "RPBE": -0.7, "ωB97M-V": 3.5}, "spread_in_decades": 1.3}, {"celsius": 400, "log10_per_second": {"r²SCAN+rVV10": 4.3, "HSE06-D3(BJ)": 4.3, "rev-vdW-DF2": 4.2, "RPBE": -0.4, "ωB97M-V": 3.2}, "spread_in_decades": 1.1}]}, {"of": "From the adsorbed complex over saddle 1. The molecule can desorb instead, so this doesn't rank gases by how readily they react. The products lie above this saddle, so the whole step can be far slower.", "rates": [{"celsius": 100, "log10_per_second": {"r²SCAN+rVV10": 9.5, "HSE06-D3(BJ)": 9.6, "rev-vdW-DF2": 8.8, "RPBE": 3.5, "ωB97M-V": 9.5}, "spread_in_decades": 0.8}, {"celsius": 200, "log10_per_second": {"r²SCAN+rVV10": 9.9, "HSE06-D3(BJ)": 10.0, "rev-vdW-DF2": 9.3, "RPBE": 5.1, "ωB97M-V": 9.9}, "spread_in_decades": 0.7}, {"celsius": 300, "log10_per_second": {"r²SCAN+rVV10": 10.1, "HSE06-D3(BJ)": 10.2, "rev-vdW-DF2": 9.7, "RPBE": 6.2, "ωB97M-V": 10.1}, "spread_in_decades": 0.5}, {"celsius": 400, "log10_per_second": {"r²SCAN+rVV10": 10.3, "HSE06-D3(BJ)": 10.3, "rev-vdW-DF2": 9.9, "RPBE": 6.9, "ωB97M-V": 10.3}, "spread_in_decades": 0.4}]}, {"of": "Backwards from the path's end over saddle 1. The molecule can desorb instead, so this doesn't rank gases by how readily they react.", "rates": [{"celsius": 100, "log10_per_second": {"r²SCAN+rVV10": 6.4, "HSE06-D3(BJ)": 6.4, "rev-vdW-DF2": 6.4, "RPBE": null, "ωB97M-V": 5.2}, "spread_in_decades": 1.2}, {"celsius": 200, "log10_per_second": {"r²SCAN+rVV10": 7.6, "HSE06-D3(BJ)": 7.6, "rev-vdW-DF2": 7.6, "RPBE": null, "ωB97M-V": 6.7}, "spread_in_decades": 0.9}, {"celsius": 300, "log10_per_second": {"r²SCAN+rVV10": 8.4, "HSE06-D3(BJ)": 8.4, "rev-vdW-DF2": 8.4, "RPBE": null, "ωB97M-V": 7.6}, "spread_in_decades": 0.8}, {"celsius": 400, "log10_per_second": {"r²SCAN+rVV10": 8.9, "HSE06-D3(BJ)": 8.9, "rev-vdW-DF2": 8.9, "RPBE": null, "ωB97M-V": 8.3}, "spread_in_decades": 0.6}]}]}, "notes": ["Where two minima follow each other on the path, the saddle between them wasn't located. They can differ in conformation or in bonding."], "states": {"about": "All of these are r²SCAN+rVV10's, unless a key names another method. An atom's number is its place in the cell, and a bonded neighbour is any atom within about 1.3 times the sum of the covalent radii, which at a saddle can be a mere contact. Energies count from the surface before the step, with any arriving gas far away. An imaginary wavenumber is from DFT's curvature along a direction that the optimiser's model gave, so its size is a lower limit. Stiff vibrations are the harmonic ones above 1300 cm⁻¹, of the atoms around the reacting bonds alone. Atoms' moments are Hirshfeld's. A slab's gap and edges are those of the whole thin slab at its k-points, surface states and underside included, so they aren't the material's own. Where a molecule has no bound empty level, its LUMO is a state of its box. The dipole is the whole cell's, and is positive where its positive end is on top.", "in_order": [{"state": "the surface before the step", "is": "a minimum", "lengths_Å": {"H109–N119": 1.75, "O105–H109": 1.0, "Co112–N116": 1.99, "Co112–N119": 2.04}, "bonded_neighbours_Å": {"O105": "H109 1.00, Si82 1.61", "H109": "O105 1.00", "Co112": "O98 1.86, O104 2.14, N116 1.99, N119 2.04", "N116": "C117 1.32, C114 1.45, Co112 1.99", "N119": "C117 1.36, C120 1.47, Co112 2.04"}, "bader_charges_e": {"O105": -1.5, "H109": 0.63, "Co112": 1.29, "N116": -1.31, "N119": -1.26}, "moments_muB": {"cell": 3.0, "Co112": 2.62}, "gap_eV": {"r²SCAN+rVV10": 2.13, "HSE06-D3(BJ)": 4.27}, "band_edges_from_the_vacuum_eV": {"r²SCAN+rVV10": {"highest_filled": -4.56, "lowest_empty": -2.42}, "HSE06-D3(BJ)": {"highest_filled": -5.47, "lowest_empty": -1.2}}, "dipole_e_Å": 0.53}, {"state": "the arriving gas", "is": "a molecule of H₂S", "lengths_Å": {"S140–H141": 1.34}, "stiff_vibrations_per_cm": [2703, 2716], "bonded_neighbours_Å": {"S140": "H142 1.34, H141 1.34", "H141": "S140 1.34"}, "bader_charges_e": {"S140": 0.05, "H141": -0.03}, "homo_lumo_gap_eV": {"r²SCAN+rVV10": 6.17, "HSE06-D3(BJ)": 6.44}}, {"state": "the adsorbed complex", "is": "a minimum off the path, the lowest that was found with the gas whole, which may lie at another site", "energy_eV": -0.58, "lengths_Å": {"S140–H141": 1.35, "S140–Co112": 2.33, "H141–O97": 2.15}, "bonded_neighbours_Å": {"O97": "H101 0.97, Si73 1.64", "Co112": "O98 1.83, N116 1.99, N119 2.06, S140 2.33", "S140": "H142 1.35, H141 1.35, Co112 2.33", "H141": "S140 1.35"}, "bader_charges_e": {"O97": -1.45, "Co112": 1.23, "S140": -0.03, "H141": 0.12, "sum over the atoms from the gas": 0.1}, "moments_muB": {"cell": 3.0, "Co112": 2.58, "O98": 0.12}, "gap_eV": {"r²SCAN+rVV10": 2.1, "HSE06-D3(BJ)": 4.23}, "dipole_e_Å": 0.81, "other_bonds_since_the_reactants": "O104–Co112 parted"}, {"state": "the path's start", "is": "a minimum", "energy_eV": -0.5, "lengths_Å": {"Co112–S140": 4.0, "H141–O105": 2.13, "H109–N119": 1.7, "S140–H141": 1.35, "O105–H109": 1.01, "Co112–N116": 1.98, "Co112–N119": 2.05}, "bonded_neighbours_Å": {"O105": "H109 1.01, Si82 1.61", "H109": "O105 1.01", "Co112": "O98 1.88, O104 2.10, N116 1.98, N119 2.05", "N116": "C117 1.32, C114 1.45, Co112 1.98", "N119": "C117 1.36, C120 1.48, Co112 2.05", "S140": "H141 1.35, H142 1.36", "H141": "S140 1.35"}, "bader_charges_e": {"O105": -1.5, "H109": 0.63, "Co112": 1.29, "N116": -1.3, "N119": -1.25, "S140": -0.1, "H141": 0.06, "sum over the atoms from the gas": 0.04}, "moments_muB": {"cell": 3.0, "Co112": 2.63}, "gap_eV": {"r²SCAN+rVV10": 2.08, "HSE06-D3(BJ)": 4.21}, "dipole_e_Å": 0.49}, {"state": "saddle 1", "is": "a saddle", "energy_eV": -0.36, "lengths_Å": {"Co112–S140": 3.97, "H141–O105": 1.66, "H109–N119": 1.17, "S140–H141": 1.4, "O105–H109": 1.33, "Co112–N116": 2.0, "Co112–N119": 2.09}, "angles_deg": {"H141–S140–Co112": 59, "N116–Co112–S140": 66, "N119–Co112–S140": 76, "S140–H141–O105": 174, "H109–O105–H141": 94, "O105–H109–N119": 174, "Co112–N119–H109": 96}, "imaginary_wavenumber_per_cm": 70, "bonded_neighbours_Å": {"O105": "Si82 1.58", "H109": "N119 1.17", "Co112": "O98 1.86, O104 2.07, N116 2.00, N119 2.09", "N116": "C117 1.29, C114 1.46, Co112 2.00", "N119": "H109 1.17, C117 1.41, C120 1.49, Co112 2.09", "S140": "H142 1.35, H141 1.40", "H141": "S140 1.40"}, "bader_charges_e": {"O105": -1.52, "H109": 0.56, "Co112": 1.3, "N116": -1.3, "N119": -1.21, "S140": -0.26, "H141": 0.23}, "moments_muB": {"cell": 3.0, "Co112": 2.62}, "gap_eV": {"r²SCAN+rVV10": 2.14, "HSE06-D3(BJ)": 4.67}, "dipole_e_Å": 0.78}, {"state": "intermediate 1", "is": "a minimum", "energy_eV": -0.47, "lengths_Å": {"Co112–S140": 3.99, "H141–O105": 1.05, "H109–N119": 1.05, "S140–H141": 1.89, "O105–H109": 1.66, "Co112–N116": 2.01, "Co112–N119": 2.1}}, {"state": "intermediate 2", "is": "a minimum", "energy_eV": -0.46, "lengths_Å": {"Co112–S140": 3.99, "H141–O105": 1.05, "H109–N119": 1.04, "S140–H141": 1.9, "O105–H109": 1.68, "Co112–N116": 2.01, "Co112–N119": 2.09}}, {"state": "saddle 2", "is": "a saddle", "energy_eV": -0.42, "lengths_Å": {"Co112–S140": 3.23, "H141–O105": 1.03, "H109–N119": 1.03, "S140–H141": 1.94, "O105–H109": 1.83, "Co112–N116": 2.03, "Co112–N119": 2.12}, "angles_deg": {"H141–S140–Co112": 68, "N116–Co112–S140": 80, "N119–Co112–S140": 83, "S140–H141–O105": 162, "H109–O105–H141": 87, "O105–H109–N119": 147, "Co112–N119–H109": 99}, "imaginary_wavenumber_per_cm": 32, "bonded_neighbours_Å": {"O105": "H141 1.03, Si82 1.60", "H109": "N119 1.03", "Co112": "O98 1.83, O104 2.19, N116 2.03, N119 2.12", "N116": "C117 1.28, C114 1.46, Co112 2.03", "N119": "H109 1.03, C117 1.44, C120 1.50, Co112 2.12", "S140": "H142 1.34", "H141": "O105 1.03"}, "bader_charges_e": {"O105": -1.51, "H109": 0.47, "Co112": 1.29, "N116": -1.29, "N119": -1.14, "S140": -0.61, "H141": 0.6}, "moments_muB": {"cell": 3.0, "Co112": 2.62}, "gap_eV": {"r²SCAN+rVV10": 1.66, "HSE06-D3(BJ)": 3.25}, "dipole_e_Å": 0.77}, {"state": "the path's end", "is": "a minimum", "energy_eV": -0.96, "lengths_Å": {"Co112–S140": 2.25, "H141–O105": 0.97, "H109–N119": 1.02, "S140–H141": 2.41, "O105–H109": 3.14, "Co112–N116": 2.01, "Co112–N119": 2.25}, "bonded_neighbours_Å": {"O105": "H141 0.97, Si82 1.62", "H109": "N119 1.02", "Co112": "O98 1.85, N116 2.01, N119 2.25, S140 2.25", "N116": "C117 1.28, C114 1.46, Co112 2.01", "N119": "H109 1.02, C117 1.43, C120 1.53, Co112 2.25", "S140": "H142 1.35, Co112 2.25", "H141": "O105 0.97"}, "bader_charges_e": {"O105": -1.47, "H109": 0.38, "Co112": 1.19, "N116": -1.29, "N119": -1.07, "S140": -0.53, "H141": 0.61}, "moments_muB": {"cell": 3.0, "Co112": 2.56, "S140": 0.13, "O98": 0.12}, "gap_eV": {"r²SCAN+rVV10": 1.99, "HSE06-D3(BJ)": 4.06}, "dipole_e_Å": 1.19, "other_bonds_since_the_reactants": "O104–Co112 parted"}, {"state": "the surface after the step", "is": "a minimum", "lengths_Å": {"Co112–S140": 2.18, "H141–O105": 0.96, "S140–H141": 2.99}, "stiff_vibrations_per_cm": [2679, 3793, 3840], "bonded_neighbours_Å": {"O105": "H141 0.96, Si82 1.67, Co112 2.07", "Co112": "O98 1.81, O105 2.07, S140 2.18", "S140": "H142 1.34, Co112 2.18", "H141": "O105 0.96"}, "bader_charges_e": {"O105": -1.42, "Co112": 1.17, "S140": -0.47, "H141": 0.63}, "moments_muB": {"cell": 3.0, "Co112": 2.6, "S140": 0.16, "O98": 0.14}, "gap_eV": {"r²SCAN+rVV10": 1.98, "HSE06-D3(BJ)": 4.25}, "band_edges_from_the_vacuum_eV": {"r²SCAN+rVV10": {"highest_filled": -6.09, "lowest_empty": -4.11}, "HSE06-D3(BJ)": {"highest_filled": -7.18, "lowest_empty": -2.93}}, "dipole_e_Å": 0.02, "other_bonds_since_the_reactants": "O105–Co112 formed, and O104–Co112 parted"}, {"state": "the leaving gas", "is": "a molecule of C₈H₁₈N₂", "lengths_Å": {"H109–N119": 1.01}, "stiff_vibrations_per_cm": [1349, 1365, 1512, 1671, 2946, 3054, 3609], "bonded_neighbours_Å": {"H109": "N119 1.01", "N116": "C117 1.28, C114 1.45", "N119": "H109 1.01, C117 1.37, C120 1.46"}, "bader_charges_e": {"H109": 0.38, "N116": -1.26, "N119": -1.21}, "homo_lumo_gap_eV": {"r²SCAN+rVV10": 4.92, "HSE06-D3(BJ)": 5.19}}]}, "structures": {"about": "Positions in Å of the reacting groups and the atoms that hold them, with the vacuum along +z. The slab is periodic in its plane, so two bonded atoms may be printed a cell apart. The minima and saddles are r²SCAN+rVV10's.", "the path's start": "Si82 3.37 2.78 12.83; O98 3.49 -1.41 13.90; O104 6.76 -1.30 14.08; O105 3.18 2.18 14.30; H109 3.96 1.81 14.81; Co112 4.92 -0.69 14.89; C113 5.48 -1.82 18.82; C114 4.27 -1.38 18.00; C115 3.50 -2.59 17.49; N116 4.68 -0.58 16.86; C117 5.04 0.68 16.89; C118 5.10 1.50 18.14; N119 5.30 1.17 15.65; C120 6.30 2.22 15.38; C121 7.70 1.81 15.84; C122 5.95 3.62 15.87; H123 6.15 -2.41 18.19; H124 5.18 -2.43 19.66; H125 6.04 -0.96 19.20; H126 3.59 -0.79 18.63; H127 3.17 -3.22 18.32; H128 2.63 -2.29 16.91; H129 4.15 -3.19 16.84; H130 4.52 2.41 18.01; H131 4.72 0.95 19.00; H132 6.13 1.81 18.36; H133 6.33 2.28 14.28; H134 8.44 2.51 15.45; H135 7.78 1.82 16.93; H136 7.96 0.81 15.48; H137 6.60 4.35 15.38; H138 4.92 3.88 15.63; H139 6.10 3.73 16.95; S140 1.16 0.11 15.98; H141 1.91 1.19 15.69; H142 1.83 -0.61 15.06", "saddle 1": "Si82 3.35 2.77 12.87; O98 3.51 -1.44 13.90; O104 6.78 -1.29 14.08; O105 3.23 2.17 14.33; H109 4.29 1.73 15.01; Co112 4.94 -0.67 14.81; C113 5.44 -1.64 18.83; C114 4.26 -1.31 17.92; C115 3.62 -2.57 17.37; N116 4.73 -0.51 16.79; C117 4.92 0.77 16.82; C118 4.75 1.66 18.00; N119 5.23 1.26 15.54; C120 6.35 2.22 15.33; C121 7.65 1.69 15.91; C122 6.05 3.65 15.80; H123 6.20 -2.19 18.28; H124 5.11 -2.26 19.67; H125 5.90 -0.74 19.24; H126 3.51 -0.74 18.48; H127 3.23 -3.19 18.18; H128 2.80 -2.32 16.69; H129 4.35 -3.16 16.81; H130 4.14 2.51 17.72; H131 4.30 1.14 18.84; H132 5.72 2.05 18.32; H133 6.45 2.26 14.24; H134 8.48 2.34 15.61; H135 7.62 1.68 17.01; H136 7.87 0.68 15.57; H137 6.78 4.33 15.35; H138 5.06 3.96 15.49; H139 6.13 3.75 16.89; S140 1.32 0.45 15.97; H141 2.14 1.30 15.22; H142 1.67 -0.59 15.19", "saddle 2": "Si82 3.36 2.87 12.80; O98 3.61 -1.56 13.87; O104 6.70 -1.16 14.13; O105 3.27 2.34 14.31; H109 4.45 1.80 15.60; Co112 4.75 -0.60 14.95; C113 6.04 -2.16 18.51; C114 4.71 -1.57 18.05; C115 3.75 -2.63 17.53; N116 4.97 -0.62 16.96; C117 5.19 0.62 17.10; C118 5.23 1.42 18.36; N119 5.30 1.25 15.81; C120 6.47 2.12 15.48; C121 7.77 1.52 15.98; C122 6.28 3.56 15.92; H123 6.53 -2.65 17.67; H124 5.86 -2.90 19.29; H125 6.70 -1.39 18.90; H126 4.23 -1.04 18.88; H127 3.51 -3.34 18.32; H128 2.83 -2.17 17.16; H129 4.21 -3.18 16.70; H130 4.41 2.14 18.33; H131 5.12 0.79 19.24; H132 6.15 1.98 18.43; H133 6.49 2.12 14.39; H134 8.61 2.07 15.56; H135 7.86 1.58 17.07; H136 7.88 0.47 15.69; H137 7.08 4.18 15.50; H138 5.33 3.95 15.56; H139 6.31 3.67 17.01; S140 1.79 0.33 15.84; H141 2.63 1.62 14.67; H142 1.76 -0.73 15.02", "the path's end": "Si82 3.35 2.82 12.75; O98 3.75 -1.44 13.86; O104 6.79 -1.09 14.16; O105 3.22 2.18 14.24; H109 4.27 1.66 17.15; Co112 3.51 -0.53 15.45; C113 6.21 -3.18 16.96; C114 4.89 -2.61 17.46; C115 3.71 -3.48 17.04; N116 4.70 -1.28 16.89; C117 5.04 -0.18 17.44; C118 5.56 0.02 18.82; N119 4.75 0.95 16.61; C120 5.89 1.62 15.85; C121 7.28 1.17 16.29; C122 5.74 3.12 15.99; H123 6.21 -3.27 15.88; H124 6.37 -4.17 17.38; H125 7.05 -2.54 17.25; H126 4.91 -2.54 18.56; H127 3.81 -4.48 17.46; H128 2.77 -3.05 17.37; H129 3.68 -3.56 15.95; H130 4.74 0.38 19.45; H131 5.96 -0.89 19.26; H132 6.33 0.80 18.83; H133 5.74 1.34 14.81; H134 8.00 1.53 15.56; H135 7.56 1.58 17.26; H136 7.37 0.08 16.31; H137 6.47 3.63 15.37; H138 4.75 3.45 15.67; H139 5.91 3.43 17.03; S140 1.40 0.09 15.95; H141 2.42 1.67 14.45; H142 0.76 -0.99 15.46"}, "notes_on_the_results": {"doubts": ["The path was built on another form of the surface, to which the potential relaxed it. In DFT that lies 0.41 eV above the prepared one, whose place it takes as the reference.", "The search met a form of the surface 0.39 eV below the one that it began from, and energies count from the lower. A state that doesn't share that form may be too high by about as much."]}, "run_times": ["search for the lowest product with the learned potential PET-MAD and D3(BJ), 2 runs (142 to 167 atoms): 700 to 1,421 s each on 16 vCPUs (AMD EPYC).", "first guesses at the step's saddles with the learned potential PET-MAD and D3(BJ), 2 runs (142 to 167 atoms): 644 to 928 s each on 16 vCPUs (AMD EPYC).", "relaxations with a learned potential, and not DFT, 3 runs (114 to 142 atoms): 43 to 62 s each on one shared H100.", "checks of the proposed structures with the learned potential PET-MAD and D3(BJ), 3 runs (142 to 167 atoms): 263 to 1,327 s each on 8 vCPUs (AMD EPYC).", "r²SCAN+rVV10 relaxation in our DFT code, with the learned potential PET-MAD choosing the steps, 23 runs (112 to 142 atoms): 32 to 2,068 s each on 16 vCPUs (AMD EPYC, AMD EPYC 9755, Intel Xeon).", "r²SCAN+rVV10 single point in our DFT code, with a search for lower electronic states, 29 runs (112 to 142 atoms): 43 to 777 s each on 16 vCPUs (AMD EPYC, AMD EPYC 9755, Intel Xeon, Intel Xeon 6975P-C).", "r²SCAN+rVV10 relaxation of a molecule in our DFT code, with the learned potential PET-MAD choosing the steps, 2 runs (55 atoms): 371 to 1,177 s each on 16 vCPUs (AMD EPYC).", "r²SCAN+rVV10 single point of a molecule in our DFT code, with a search for lower electronic states (55 atoms): 146 s on 16 vCPUs (Intel Xeon).", "search for the step's paths with the learned potential PET-MAD and D3(BJ) (142 atoms): 10,098 s on 16 vCPUs (AMD EPYC).", "searches for saddles and their ends with a learned potential, and not DFT, 3 runs (142 atoms): 40 to 502 s each on one shared H100.", "turning groups about their bonds, with no energies: 3 s on 4 vCPUs (Intel Xeon).", "r²SCAN+rVV10 relaxation of a molecule in our DFT code, with the learned potential PET-MAD choosing the steps, 3 runs (3 to 28 atoms): 14 to 124 s each on 8 vCPUs (AMD EPYC, Intel Xeon).", "r²SCAN+rVV10 single point of a molecule in our DFT code, with a search for lower electronic states, 3 runs (3 to 28 atoms): 20 to 52 s each on 8 vCPUs (AMD EPYC).", "r²SCAN+rVV10 search for saddles and their ends in our DFT code, with the learned potential PET-MAD choosing the steps (142 atoms): 7,564 s on 16 vCPUs (AMD EPYC).", "rev-vdW-DF2 single point in our DFT code, with a search for lower electronic states, 2 runs (114 to 139 atoms): 68 to 142 s each on 16 vCPUs (AMD EPYC, Intel Xeon).", "RPBE single point in our DFT code, with a search for lower electronic states, 2 runs (114 to 139 atoms): 62 to 113 s each on 16 vCPUs (AMD EPYC, Intel Xeon).", "HSE06-D3(BJ) single point in our DFT code, with a search for lower electronic states, 2 runs (114 to 139 atoms): 722 to 956 s each on 16 vCPUs (Intel Xeon).", "ωB97M-V single point in our DFT code, with a search for lower electronic states (114 atoms): 59 s on one H100.", "rev-vdW-DF2 single point of a molecule in our DFT code, with a search for lower electronic states, 2 runs (3 to 28 atoms): 12 to 48 s each on 8 vCPUs (AMD EPYC, Intel Xeon).", "RPBE single point of a molecule in our DFT code, with a search for lower electronic states, 2 runs (3 to 28 atoms): 6 to 27 s each on 8 vCPUs (AMD EPYC, Intel Xeon).", "HSE06-D3(BJ) single point of a molecule in our DFT code, with a search for lower electronic states (3 atoms): 11 s on 8 vCPUs (AMD EPYC).", "ωB97M-V single point of a molecule in our DFT code, with a search for lower electronic states (3 atoms): 30 s on 8 vCPUs (AMD EPYC).", "HSE06-D3(BJ) single point of a molecule in our DFT code, with a search for lower electronic states (28 atoms): 44 s on 16 vCPUs (Intel Xeon).", "ωB97M-V single point of a molecule in our DFT code, with a search for lower electronic states (28 atoms): 372 s on 16 vCPUs (Intel Xeon).", "a run of our DFT code that needed more memory (139 atoms): 1,688 s on 16 vCPUs (Intel Xeon).", "ωB97M-V single point in our DFT code, with a search for lower electronic states (139 atoms): 859 s on 32 vCPUs (AMD EPYC).", "rev-vdW-DF2 single points on 6 structures in our DFT code, with a search for lower electronic states (142 atoms): 1,006 s on 16 vCPUs (AMD EPYC 9755).", "RPBE single points on 6 structures in our DFT code, with a search for lower electronic states (142 atoms): 862 s on 16 vCPUs (AMD EPYC 9755).", "HSE06-D3(BJ) single points on 6 structures in our DFT code, with a search for lower electronic states (142 atoms): 150 s on one H100.", "ωB97M-V single points on 6 structures in our DFT code, with a search for lower electronic states (142 atoms): 367 s on one H100.", "r²SCAN+rVV10 force constants by finite differences in our DFT code, 7 runs (114 to 142 atoms): 1,669 to 5,098 s each on 16 vCPUs (AMD EPYC, AMD EPYC 9755, Intel Xeon).", "r²SCAN+rVV10 force constants by finite differences in our DFT code, 2 runs (3 to 28 atoms): 31 to 592 s each on 8 vCPUs (AMD EPYC, Intel Xeon).", "search for paths from the adsorbed complex with the learned potential PET-MAD and D3(BJ) (142 atoms): 2,547 s on 8 vCPUs (AMD EPYC 9755).", "r²SCAN+rVV10 search for a saddle in our DFT code, with the learned potential PET-MAD choosing the steps, 2 runs (142 atoms): 1,084 to 1,503 s each on 16 vCPUs (AMD EPYC 9755)."]}